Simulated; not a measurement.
{"formula": "Ir2PdAl8", "space_group": "Immm", "property": "electric field gradients and quadrupole couplings", "method": {"name": "r²SCAN", "program": "our DFT code", "known_error": "These runs use's own PAW data, which differ from the ground state's."}, "notes": ["The gradients are for atoms at rest. Vzz is the tensor's principal value of largest size. A coupling is the size of eQVzz/h, for the isotope's tabulated quadrupole moment Q (Stone, IAEA, INDC(NDS)-0833, 2021). A site's number counts its element's sites in the structure's order.", "Spin–orbit coupling is left out, which can move the gradients at and beside Ir. In our tests it moved some heavy elements' by next to nothing, and Bi's in Bi₂Se₃ by over half."], "caution": "Some of these results are doubtful; see the notes after them.", "values": {"sites": {"Ir": {"Vzz_1e21_V_per_m2": 10.9, "asymmetry": 0.04, "Vzz_axis": "along c", "isotope": "191Ir", "quadrupole_coupling_size_MHz": 215, "highest_NQR_line_MHz": 107}, "Pd": {"Vzz_1e21_V_per_m2": 4.13, "asymmetry": 0.54, "isotope": "105Pd", "quadrupole_coupling_size_MHz": 65.9, "highest_NQR_line_MHz": 18.8}, "Al1": {"Vzz_1e21_V_per_m2": -3.16, "asymmetry": 0.23, "isotope": "27Al", "quadrupole_coupling_size_MHz": 11.2, "highest_NQR_line_MHz": 3.32}, "Al2": {"Vzz_1e21_V_per_m2": 3.58, "asymmetry": 0.15, "isotope": "27Al", "quadrupole_coupling_size_MHz": 12.7, "highest_NQR_line_MHz": 3.79}, "Al3": {"Vzz_1e21_V_per_m2": 1.84, "asymmetry": 0.21, "isotope": "27Al", "quadrupole_coupling_size_MHz": 6.54, "highest_NQR_line_MHz": 1.94}}}, "structure": {"cell": {"a": 4.016, "b": 7.141, "c": 11.57}, "sites": [["Ir", "4i", 0, 0, 0.3105], ["Pd", "2a", 0, 0, 0], ["Al", "4h", 0, 0.1919, 0.5], ["Al", "4j", 0.5, 0, 0.1521], ["Al", "8l", 0, 0.2764, 0.1613]], "relaxed_in": "r²SCAN", "starting_structure": "a calculated one from the Alexandria database"}, "ground_state": {"method": "r²SCAN", "program": "our DFT code", "energy_above_hull_meV_per_atom": 107, "magnetic_order": "none"}, "notes_on_the_results": {"notes": ["At Ir, a coarser mesh of k-points changes the gradient by 6%.", "By Löwdin's projections in our DFT code, Ir's d orbitals hold 8.21 electrons, and dxy + dx²−y² − (dxz + dyz)/2 − dz² is +0.05, with z along the axis of Vzz. These counts move charge from anions to cations, so they compare only between sites with like neighbours, and to about 0.03 electron. A positive imbalance makes Vzz more positive, but uneven p orbitals, which aren't counted, often outweigh it.", "The gradient at Pd is what is left of large parts that cancel. In our repeats of gradients over 0.3 × 10²¹ V/m² that passed our other checks, our DFT code's and VASP's sizes differed by over a quarter at 3 of 36 sites of Pd.", "The gradient at Ir is less sure than the known error says.", "At Pd, Al1, Al2 and Al3, a coarser mesh of k-points may change the gradient by up to a quarter, or by 0.04 × 10²¹ V/m² where it is small."]}, "run_times": {"this_property": ["Our DFT code, r²SCAN single point with electric field gradients (11 atoms, 1,152 k-points): 74 s on 4 vCPUs (Intel Xeon).", "Our DFT code, r²SCAN single point with electric field gradients on a coarser k-mesh as a check (11 atoms, 540 k-points): 23 s on 4 vCPUs (Intel Xeon).", "Our DFT code, r²SCAN single point (11 atoms, 540 k-points): 28 s on 4 vCPUs (Intel Xeon).", "Together these used 8.3 vCPU-minutes."]}}